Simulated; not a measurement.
{"formula": "Sc2Mn4Si5", "space_group": "Ibam", "property": "relaxed structure and formation energy", "method": {"name": "r²SCAN", "program": "dft", "known_error": "On magnetic metals in our tests, it missed measured formation enthalpies by 0.08 eV per atom and volumes by 2% on average. Its competing phases and elements may have used any of our builds. Put on one zero, their energies agreed within 0.13 meV per atom in nine of ten, but about one magnetic run in fifty ended in another state."}, "notes": ["A learned potential took the relaxation's first steps, and DFT finished it. No distortion of lower symmetry was looked for, except any that an order of spins or orbitals brings, so the crystal may be unstable against one.", "The hull is built from a list of measured and predicted phases of these elements, in the same method. Most of those were relaxed by a learned potential and then loosely by DFT, which in a few left the potential's cell as it was.", "In our tests the cohesive energies of 22 transition metals missed by 0.4 eV per atom on average, and a compound carries its elements' errors in proportion.", "The states at the Fermi level are averaged over about 0.1 eV.", "A label such as Mn1 counts that element's sites, in the structure's order.", "The formation energy is relative to hcp Sc (ferromagnetic in r²SCAN, unlike the real metal; the moments lower that metal by about 40 meV per Sc atom), antiferromagnetic δ-Mn (lower in r²SCAN than its usual form) and diamond Si.", "Our list of phases has no other structure of this formula, so none was compared.", "r²SCAN can give a metal moments that are too large, or that the real one lacks, and can choose the wrong order."], "caution": "Some of these results are doubtful; see the notes after them.", "structure": {"cell": {"a": 7.589, "b": 15.981, "c": 5.039}, "sites": [["Sc", "8j", 0.1199, 0.1421, 0], ["Mn", "8g", 0, 0.3069, 0.25], ["Mn", "8j", 0.2499, 0.4414, 0], ["Si", "4a", 0, 0, 0.25], ["Si", "8j", 0.0713, 0.5665, 0], ["Si", "8j", 0.2057, 0.7895, 0]], "relaxed_in": "r²SCAN", "before_relaxation": {"source": "a guess, made by putting other elements into another crystal's structure, and relaxing or resizing it with learned potentials", "space_group": "Ibam", "cell": {"a": 7.583, "b": 16.084, "c": 5.029}, "sites": [["Sc", "8j", 0.1198, 0.1415, 0], ["Mn", "8g", 0, 0.3078, 0.25], ["Mn", "8j", 0.2496, 0.44, 0], ["Si", "4a", 0, 0, 0.25], ["Si", "8j", 0.0725, 0.566, 0], ["Si", "8j", 0.2078, 0.7894, 0]]}}, "values": {"formation_energy_eV_per_atom": -0.548, "energy_above_hull_meV_per_atom": 0, "cohesive_energy_eV_per_atom": 4.58, "band_gap_eV": 0.0, "states_at_fermi_level_per_eV_per_atom": 0.34, "unenhanced_sommerfeld_coefficient_mJ_per_K2_per_mol_of_atoms": 0.79, "density_g_per_cm3": 4.89, "volume_Å3_per_atom": 13.89, "magnetic_order": "antiferromagnetic", "kind_of_order_is_decided_in_this_method": true, "net_moment_μB_per_formula_unit": 0.0, "dimensions_of_bonding": 3, "is_polar": false, "nearest_neighbours_Å": {"Si–Si": 2.39, "Mn–Si": 2.42, "Sc–Si": 2.64}, "neighbours": {"Sc": "7 Si at 2.64 to 2.82 Å, 7 Mn at 3.02 to 3.25 Å and 2 Sc at 3.11 Å", "Mn1": "6 Si (2 at 2.44, 2 at 2.53 and 2 at 2.58 Å), 2 Mn at 2.52 Å and 4 Sc (2 at 3.06 and 2 at 3.25 Å) [2 more Mn at 3.13 Å]", "Mn2": "7 Si (5 at 2.42 to 2.46 and 2 at 2.86 Å) and 3 Sc (2 at 3.02 and 1 at 3.11 Å)", "Si1": "4 Mn at 2.46 Å, 2 Si at 2.52 Å and 4 Sc at 2.75 Å", "Si2": "3 Si (1 at 2.39 and 2 at 2.74 Å), 6 Mn (1 at 2.42, 3 at 2.44 and 2 at 2.86 Å) and 1 Sc at 2.64 Å", "Si3": "5 Mn (1 at 2.45, 2 at 2.53 and 2 at 2.58 Å), 4 Sc (2 at 2.70 and 2 at 2.82 Å) and 2 Si at 2.90 Å"}, "lowest_mixture_of_other_formulas": [{"formula": "Mn5Si3", "space_group": "P6_3/mcm", "share_of_atoms": 0.364, "formation_energy_eV_per_atom": -0.378, "structure_is_from": "the Materials Project"}, {"formula": "ScSi", "space_group": "Cmcm", "share_of_atoms": 0.364, "formation_energy_eV_per_atom": -0.87, "structure_is_from": "the Materials Project"}, {"formula": "MnSi", "space_group": "P2_13", "share_of_atoms": 0.273, "formation_energy_eV_per_atom": -0.332, "structure_is_from": "the Materials Project"}], "energy_above_that_mixture_meV_per_atom": -3}, "notes_on_the_results": {"notes": ["The relaxed crystal is itself among the listed phases, one built by analogy with a form of Sc₂Cr₄Si₅.", "A non-collinear magnetic order, of which none was calculated, is likely to be lower.", "In its magnetic order, a distortion shifts atoms by up to 0.01 Å, which is averaged out in the structure that is given."]}, "run_times": {"relaxation_and_ground_state": ["The learned potential PET-OMat, first guess at the structure, which DFT may not use (22 atoms): 12 s on 4 vCPUs (AMD EPYC).", "r²SCAN single point, 2 runs (22 atoms): 16 s (135 k-points, light settings) and 26 s (45 k-points, spin-polarised) on 4 vCPUs (AMD EPYC).", "r²SCAN single point, 51 runs (spin-polarised): from 11 s to 1.9 min (both of those: 22 atoms, 135 k-points, light settings) on 16 vCPUs, summing to 28 min.", "r²SCAN relaxation, 4 runs (22 atoms, 135 k-points, spin-polarised): from 34 s (5 steps) to 52 s (6 steps) on 16 vCPUs (AMD EPYC), summing to 2.7 min.", "r²SCAN single point, 2 runs (22 atoms, 135 k-points, spin-polarised, light settings): 15 min each on 16 vCPUs (AMD EPYC).", "r²SCAN single point with band energies (22 atoms, 320 k-points, bands at 204 k-points, spin-polarised): 1.9 min on 16 vCPUs (AMD EPYC).", "Together these used 17 vCPU-hours."]}}